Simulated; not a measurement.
{"material": "amorphous P₀.₆Mg₀.₄O₁.₉ on 4H-SiC", "family": "amorphous insulators on GaN and silicon carbide", "design": {"channel": "4H-SiC", "host": "P", "guest": "Mg", "share": 0.4, "nitrogen": 0}, "what": "one periodic stack of amorphous P₀.₆Mg₀.₄O₁.₉ and 4H-SiC(0001), with two interfaces", "formula": "Mg15C120H24O82P22Si120", "method": "Quenched from the melt with the learned potential PET-MAD, and partly relaxed in r²SCAN with the channel's inner planes held. The barriers use this stack's line-up, HSE06 edges for the channel, and dielectric-dependent PBE0 edges for the vibrating glass. The channel is two mirrored halves, whose backs are capped with hydrogen and face each other across a gap.", "check_against_measurements": {"summary": "Barriers for holes were compared with 18 photoemission values from three groups, mostly of simple oxides on GaN. A change of insulator within one group's values was 0.63 eV off, against 1.03 eV for predicting no change, but among the metal oxides alone it was hardly better than predicting no change. Barriers for electrons failed the same check (1.6 eV off, no better than no change), and oxynitrides, the interface's own dipole and the other properties are unchecked.", "properties": {"barrier for holes": {"bar": "missed, with an error in a change of 0.63 eV, where 0.5 was allowed and predicting no change gives 1.03", "least_change_taken_as_resolved": "0.65 eV"}}, "failed": {"barrier for electrons": "an error in a change of 1.63 eV, against a bar of 0.50 and 1.60 for predicting no change"}}, "known_limit": "Against 12 measured cases on GaN and SiC, ten of this method's conduction edges were within about 0.8 eV, as often high as low. MgO's was about 3 eV too low, and that of an oxide of Al and Ti 1.5 eV too high. So a change in the barrier for electrons between insulators was no better than predicting none.", "caveats": ["By our own rule, a cell is partly crystallised if its cations' strongest Bragg peak is over half a perfect crystal's. Glassy ones have 0.15 to 0.4 of it, and some lie between.", "The hybrid's gaps of these glasses can miss those of real films by about 2 eV either way. Silica's is 9.9 eV against a measured 8.9 (Afanas'ev and Stesmans, 2000), and MgO's barriers on GaN are 2.3 eV for holes and 0.1 for electrons, against a measured 1.2 and 2.8 (Supardan and colleagues, 2019)."], "quench_ps": 14.1, "partly_crystallised": false, "strongest_bragg_peak_of_the_cations": 0.201, "barriers_ev": {"electrons": 4.744, "holes": 1.295}, "r2scan_gap_at_one_k_point_ev": 0.774, "largest_force_left_ev_angstrom": 0.134, "structure_from_learned_potential": {"lattice_angstrom": [[9.228, 5.328, 0.0], [-9.228, 5.328, 0.0], [0.0, 0.0, 49.075]], "sites_fractional": [["Si", 0.0011, 0.5036, 0.5598], ["Si", 0.1756, 0.8407, 0.5601], ["Si", 0.0015, 0.0044, 0.557], ["Si", 0.1665, 0.3352, 0.5568], ["Si", 0.3342, 0.6651, 0.5598], ["Si", 0.3389, 0.1759, 0.5561], ["Si", 0.5017, 0.5033, 0.5555], ["Si", 0.6644, 0.8339, 0.5606], ["Si", 0.4973, 0.0019, 0.5596], ["Si", 0.667, 0.3392, 0.5573], ["Si", 0.8333, 0.6691, 0.5588], ["Si", 0.8395, 0.1702, 0.558], ["C", 0.169, 0.6711, 0.5468], ["C", 0.3357, 0.006, 0.5456], ["C", 0.168, 0.1688, 0.545], ["C", 0.3327, 0.4992, 0.545], ["C", 0.5005, 0.8368, 0.5468], ["C", 0.5033, 0.3376, 0.5432], ["C", 0.6681, 0.6714, 0.5455], ["C", 0.8327, 0.0004, 0.5458], ["C", 0.669, 0.1693, 0.5479], ["C", 0.8342, 0.5031, 0.5457], ["C", 0.0045, 0.8374, 0.5472], ["C", 0.0015, 0.3371, 0.5452], ["Si", 0.1671, 0.6678, 0.5079], ["Si", 0.3335, 0.0001, 0.507], ["Si", 0.1668, 0.1669, 0.5064], ["Si", 0.3328, 0.4999, 0.5067], ["Si", 0.5, 0.834, 0.5079], ["Si", 0.5008, 0.3342, 0.5058], ["Si", 0.667, 0.6679, 0.5071], ["Si", 0.8325, 0.9995, 0.5071], ["Si", 0.6671, 0.1667, 0.5076], ["Si", 0.8334, 0.5006, 0.5072], ["Si", 0.0011, 0.8338, 0.5075], ["Si", 0.0002, 0.3343, 0.5069], ["C", 0.1667, 0.5, 0.4944], ["C", 0.3333, 0.8333, 0.4944], ["C", 0.1667, 1.0, 0.4944], ["C", 0.3333, 0.3333, 0.4944], ["C", 0.5, 0.6667, 0.4944], ["C", 0.5, 0.1667, 0.4944], ["C", 0.6667, 0.5, 0.4944], ["C", 0.8333, 0.8333, 0.4944], ["C", 0.6667, 1.0, 0.4944], ["C", 0.8333, 0.3333, 0.4944], ["C", 0.0, 0.6667, 0.4944], ["C", 0.0, 0.1667, 0.4944], ["Si", 0.1667, 0.5, 0.4558], ["Si", 0.3333, 0.8333, 0.4558], ["Si", 0.1667, 1.0, 0.4558], ["Si", 0.3333, 0.3333, 0.4558], ["Si", 0.5, 0.6667, 0.4558], ["Si", 0.5, 0.1667, 0.4558], ["Si", 0.6667, 0.5, 0.4558], ["Si", 0.8333, 0.8333, 0.4558], ["Si", 0.6667, 1.0, 0.4558], ["Si", 0.8333, 0.3333, 0.4558], ["Si", 0.0, 0.6667, 0.4558], ["Si", 0.0, 0.1667, 0.4558], ["C", 0.1667, 0.6667, 0.443], ["C", 0.3333, 0.0, 0.443], ["C", 0.1667, 0.1667, 0.443], ["C", 0.3333, 0.5, 0.443], ["C", 0.5, 0.8333, 0.443], ["C", 0.5, 0.3333, 0.443], ["C", 0.6667, 0.6667, 0.443], ["C", 0.8333, 0.0, 0.443], ["C", 0.6667, 0.1667, 0.443], ["C", 0.8333, 0.5, 0.443], ["C", 0.0, 0.8333, 0.443], ["C", 0.0, 0.3333, 0.443], ["Si", 0.1667, 0.6667, 0.4045], ["Si", 0.3333, 0.0, 0.4045], ["Si", 0.1667, 0.1667, 0.4045], ["Si", 0.3333, 0.5, 0.4045], ["Si", 0.5, 0.8333, 0.4045], ["Si", 0.5, 0.3333, 0.4045], ["Si", 0.6667, 0.6667, 0.4045], ["Si", 0.8333, 0.0, 0.4045], ["Si", 0.6667, 0.1667, 0.4045], ["Si", 0.8333, 0.5, 0.4045], ["Si", 0.0, 0.8333, 0.4045], ["Si", 0.0, 0.3333, 0.4045], ["C", 1.0, 0.5, 0.3918], ["C", 0.1667, 0.8333, 0.3918], ["C", 0.0, 0.0, 0.3918], ["C", 0.1667, 0.3333, 0.3918], ["C", 0.3333, 0.6667, 0.3918], ["C", 0.3333, 0.1667, 0.3918], ["C", 0.5, 0.5, 0.3918], ["C", 0.6667, 0.8333, 0.3918], ["C", 0.5, 1.0, 0.3918], ["C", 0.6667, 0.3333, 0.3918], ["C", 0.8333, 0.6667, 0.3918], ["C", 0.8333, 0.1667, 0.3918], ["Si", 1.0, 0.5, 0.3532], ["Si", 0.1667, 0.8333, 0.3532], ["Si", 0.0, 0.0, 0.3532], ["Si", 0.1667, 0.3333, 0.3532], ["Si", 0.3333, 0.6667, 0.3532], ["Si", 0.3333, 0.1667, 0.3532], ["Si", 0.5, 0.5, 0.3532], ["Si", 0.6667, 0.8333, 0.3532], ["Si", 0.5, 1.0, 0.3532], ["Si", 0.6667, 0.3333, 0.3532], ["Si", 0.8333, 0.6667, 0.3532], ["Si", 0.8333, 0.1667, 0.3532], ["C", 0.1667, 0.6667, 0.3403], ["C", 0.3333, 0.0, 0.3403], ["C", 0.1667, 0.1667, 0.3403], ["C", 0.3333, 0.5, 0.3403], ["C", 0.5, 0.8333, 0.3403], ["C", 0.5, 0.3333, 0.3403], ["C", 0.6667, 0.6667, 0.3403], ["C", 0.8333, 0.0, 0.3403], ["C", 0.6667, 0.1667, 0.3403], ["C", 0.8333, 0.5, 0.3403], ["C", 0.0, 0.8333, 0.3403], ["C", 0.0, 0.3333, 0.3403], ["H", 0.1667, 0.6667, 0.3185], ["H", 0.3333, 0.0, 0.3185], ["H", 0.1667, 0.1667, 0.3185], ["H", 0.3333, 0.5, 0.3185], ["H", 0.5, 0.8333, 0.3185], ["H", 0.5, 0.3333, 0.3185], ["H", 0.6667, 0.6667, 0.3185], ["H", 0.8333, 0.0, 0.3185], ["H", 0.6667, 0.1667, 0.3185], ["H", 0.8333, 0.5, 0.3185], ["H", 0.0, 0.8333, 0.3185], ["H", 0.0, 0.3333, 0.3185], ["Si", 0.0, 0.5029, 0.0005], ["Si", 0.1621, 0.828, 0.0004], ["Si", 0.9995, 0.0008, 0.9988], ["Si", 0.1663, 0.3315, 0.9991], ["Si", 0.3339, 0.6633, 0.9985], ["Si", 0.3342, 0.1684, 0.001], ["Si", 0.496, 0.4955, 0.0011], ["Si", 0.6663, 0.8372, 0.001], ["Si", 0.502, 0.998, 0.0006], ["Si", 0.6629, 0.3347, 0.0017], ["Si", 0.8376, 0.6678, 0.0002], ["Si", 0.8296, 0.1632, 0.0019], ["C", 0.168, 0.6655, 0.013], ["C", 0.3326, 0.9979, 0.0109], ["C", 0.167, 0.1663, 0.0126], ["C", 0.3319, 0.4975, 0.0128], ["C", 0.4981, 0.8315, 0.0132], ["C", 0.4987, 0.3331, 0.0146], ["C", 0.6665, 0.6666, 0.0106], ["C", 0.8331, 0.9997, 0.0138], ["C", 0.6649, 0.1677, 0.0131], ["C", 0.8319, 0.4993, 0.0131], ["C", 0.9997, 0.8344, 0.0131], ["C", 0.9982, 0.3329, 0.0115], ["Si", 0.1672, 0.6664, 0.0513], ["Si", 0.3329, 0.9992, 0.051], ["Si", 0.1668, 0.1668, 0.0511], ["Si", 0.3328, 0.4993, 0.0512], ["Si", 0.4993, 0.8328, 0.0515], ["Si", 0.4993, 0.3334, 0.0523], ["Si", 0.6668, 0.6669, 0.051], ["Si", 0.8335, 0.9999, 0.0518], ["Si", 0.6663, 0.1668, 0.0518], ["Si", 0.8333, 0.5001, 0.0516], ["Si", 0.9999, 0.8337, 0.0513], ["Si", 0.0, 0.3335, 0.0511], ["C", 0.1667, 0.5, 0.064], ["C", 0.3333, 0.8333, 0.064], ["C", 0.1667, 1.0, 0.064], ["C", 0.3333, 0.3333, 0.064], ["C", 0.5, 0.6667, 0.064], ["C", 0.5, 0.1667, 0.064], ["C", 0.6667, 0.5, 0.064], ["C", 0.8333, 0.8333, 0.064], ["C", 0.6667, 1.0, 0.064], ["C", 0.8333, 0.3333, 0.064], ["C", 0.0, 0.6667, 0.064], ["C", 0.0, 0.1667, 0.064], ["Si", 0.1667, 0.5, 0.1026], ["Si", 0.3333, 0.8333, 0.1026], ["Si", 0.1667, 1.0, 0.1026], ["Si", 0.3333, 0.3333, 0.1026], ["Si", 0.5, 0.6667, 0.1026], ["Si", 0.5, 0.1667, 0.1026], ["Si", 0.6667, 0.5, 0.1026], ["Si", 0.8333, 0.8333, 0.1026], ["Si", 0.6667, 1.0, 0.1026], ["Si", 0.8333, 0.3333, 0.1026], ["Si", 0.0, 0.6667, 0.1026], ["Si", 0.0, 0.1667, 0.1026], ["C", 0.1667, 0.6667, 0.1155], ["C", 0.3333, 0.0, 0.1155], ["C", 0.1667, 0.1667, 0.1155], ["C", 0.3333, 0.5, 0.1155], ["C", 0.5, 0.8333, 0.1155], ["C", 0.5, 0.3333, 0.1155], ["C", 0.6667, 0.6667, 0.1155], ["C", 0.8333, 0.0, 0.1155], ["C", 0.6667, 0.1667, 0.1155], ["C", 0.8333, 0.5, 0.1155], ["C", 0.0, 0.8333, 0.1155], ["C", 0.0, 0.3333, 0.1155], ["Si", 0.1667, 0.6667, 0.1539], ["Si", 0.3333, 0.0, 0.1539], ["Si", 0.1667, 0.1667, 0.1539], ["Si", 0.3333, 0.5, 0.1539], ["Si", 0.5, 0.8333, 0.1539], ["Si", 0.5, 0.3333, 0.1539], ["Si", 0.6667, 0.6667, 0.1539], ["Si", 0.8333, 0.0, 0.1539], ["Si", 0.6667, 0.1667, 0.1539], ["Si", 0.8333, 0.5, 0.1539], ["Si", 0.0, 0.8333, 0.1539], ["Si", 0.0, 0.3333, 0.1539], ["C", 1.0, 0.5, 0.1666], ["C", 0.1667, 0.8333, 0.1666], ["C", 0.0, 0.0, 0.1666], ["C", 0.1667, 0.3333, 0.1666], ["C", 0.3333, 0.6667, 0.1666], ["C", 0.3333, 0.1667, 0.1666], ["C", 0.5, 0.5, 0.1666], ["C", 0.6667, 0.8333, 0.1666], ["C", 0.5, 1.0, 0.1666], ["C", 0.6667, 0.3333, 0.1666], ["C", 0.8333, 0.6667, 0.1666], ["C", 0.8333, 0.1667, 0.1666], ["Si", 1.0, 0.5, 0.2052], ["Si", 0.1667, 0.8333, 0.2052], ["Si", 0.0, 0.0, 0.2052], ["Si", 0.1667, 0.3333, 0.2052], ["Si", 0.3333, 0.6667, 0.2052], ["Si", 0.3333, 0.1667, 0.2052], ["Si", 0.5, 0.5, 0.2052], ["Si", 0.6667, 0.8333, 0.2052], ["Si", 0.5, 1.0, 0.2052], ["Si", 0.6667, 0.3333, 0.2052], ["Si", 0.8333, 0.6667, 0.2052], ["Si", 0.8333, 0.1667, 0.2052], ["C", 0.1667, 0.6667, 0.2181], ["C", 0.3333, 0.0, 0.2181], ["C", 0.1667, 0.1667, 0.2181], ["C", 0.3333, 0.5, 0.2181], ["C", 0.5, 0.8333, 0.2181], ["C", 0.5, 0.3333, 0.2181], ["C", 0.6667, 0.6667, 0.2181], ["C", 0.8333, 0.0, 0.2181], ["C", 0.6667, 0.1667, 0.2181], ["C", 0.8333, 0.5, 0.2181], ["C", 0.0, 0.8333, 0.2181], ["C", 0.0, 0.3333, 0.2181], ["H", 0.1667, 0.6667, 0.2399], ["H", 0.3333, 0.0, 0.2399], ["H", 0.1667, 0.1667, 0.2399], ["H", 0.3333, 0.5, 0.2399], ["H", 0.5, 0.8333, 0.2399], ["H", 0.5, 0.3333, 0.2399], ["H", 0.6667, 0.6667, 0.2399], ["H", 0.8333, 0.0, 0.2399], ["H", 0.6667, 0.1667, 0.2399], ["H", 0.8333, 0.5, 0.2399], ["H", 0.0, 0.8333, 0.2399], ["H", 0.0, 0.3333, 0.2399], ["O", 0.3588, 0.3059, 0.7936], ["O", 0.8798, 0.0959, 0.6983], ["O", 0.6988, 0.8262, 0.6963], ["P", 0.0202, 0.9145, 0.754], ["Mg", 0.3699, 0.5113, 0.8676], ["P", 0.1348, 0.3015, 0.8933], ["O", 0.1719, 0.6584, 0.7154], ["O", 0.8457, 0.5209, 0.6532], ["P", 0.2795, 0.4076, 0.6972], ["O", 0.8374, 0.6767, 0.5916], ["O", 0.3022, 0.1309, 0.8341], ["O", 0.3045, 0.6323, 0.7559], ["Mg", 0.2576, 0.2765, 0.7563], ["Mg", 0.3369, 0.7378, 0.7896], ["O", 0.1443, 0.1742, 0.8825], ["O", 0.3412, 0.6518, 0.9662], ["O", 0.3552, 0.8305, 0.6306], ["P", 0.5542, 0.7447, 0.8305], ["O", 0.0698, 0.4091, 0.8194], ["O", 0.3651, 0.1928, 0.9673], ["O", 0.8685, 0.3278, 0.8561], ["O", 0.1292, 0.2099, 0.8225], ["O", 0.5031, 0.4849, 0.5893], ["O", 0.6831, 0.0073, 0.9243], ["P", 0.4994, 0.3488, 0.602], ["O", 0.9205, 0.921, 0.7266], ["O", 0.7449, 0.5705, 0.7313], ["Mg", 0.9926, 0.1629, 0.9467], ["Mg", 0.9349, 0.5997, 0.615], ["Mg", 0.4504, 0.2635, 0.6652], ["O", 0.6365, 0.3438, 0.5912], ["O", 0.9997, 0.0279, 0.592], ["O", 0.7948, 0.8999, 0.6483], ["P", 0.3019, 0.2603, 0.8223], ["O", 0.1613, 0.3292, 0.966], ["O", 0.8081, 0.1387, 0.9675], ["P", 0.6819, 0.7792, 0.6651], ["P", 0.3432, 0.9437, 0.615], ["Mg", 0.1635, 0.0284, 0.8614], ["O", 0.9188, 0.8844, 0.7779], ["O", 0.6376, 0.3397, 0.9679], ["O", 0.9945, 0.0098, 0.9667], ["P", 0.3025, 0.661, 0.726], ["O", 0.8417, 0.2859, 0.6562], ["Mg", 0.9585, 0.613, 0.7225], ["O", 0.4213, 0.6461, 0.8112], ["O", 0.1164, 0.8368, 0.8556], ["O", 0.153, 0.0616, 0.7544], ["O", 0.8631, 0.6647, 0.9667], ["O", 0.8256, 0.334, 0.7512], ["O", 0.2832, 0.4236, 0.9051], ["O", 0.5257, 0.9032, 0.7722], ["O", 0.961, 0.7269, 0.6896], ["P", 0.0087, 0.1752, 0.604], ["O", 0.0167, 0.1711, 0.6337], ["O", 0.3982, 0.3807, 0.6869], ["O", 0.5977, 0.9017, 0.8271], ["P", 0.0932, 0.7261, 0.8339], ["O", 0.0039, 0.6671, 0.9236], ["O", 0.5006, 0.3648, 0.6316], ["O", 0.0146, 0.2626, 0.9131], ["O", 0.4767, 0.0078, 0.593], ["O", 0.2182, 0.7697, 0.8147], ["P", 0.6298, 0.4874, 0.7518], ["O", 0.3418, 0.6459, 0.5913], ["Mg", 0.6796, 0.0585, 0.8031], ["P", 0.8155, 0.9595, 0.7137], ["P", 0.6713, 0.2457, 0.7576], ["Mg", 0.9834, 0.2399, 0.6691], ["O", 0.6261, 0.1849, 0.7858], ["O", 0.0409, 0.7892, 0.7469], ["O", 0.712, 0.9521, 0.7379], ["O", 0.8841, 0.436, 0.6988], ["O", 0.4977, 0.3334, 0.9244], ["P", 0.8817, 0.6773, 0.6639], ["P", 0.0004, 0.666, 0.953], ["O", 0.9903, 0.4971, 0.592], ["O", 0.6339, 0.3005, 0.6774], ["O", 0.3623, 0.2137, 0.5895], ["O", 0.1324, 0.3989, 0.8677], ["Mg", 0.3093, 0.4903, 0.944], ["O", 0.5342, 0.0046, 0.9668], ["O", 0.1152, 0.3122, 0.7769], ["O", 0.5299, 0.7157, 0.6557], ["O", 0.1358, 0.801, 0.967], ["O", 0.5117, 0.6994, 0.8601], ["O", 0.7207, 0.6524, 0.6662], ["O", 0.6664, 0.8645, 0.9674], ["O", 0.3816, 0.3947, 0.8401], ["P", 0.5603, 0.9437, 0.7427], ["O", 0.3615, 0.5811, 0.7077], ["O", 0.4855, 0.4641, 0.9667], ["O", 0.447, 0.8354, 0.7225], ["O", 0.6679, 0.8302, 0.5938], ["O", 0.1441, 0.3044, 0.5907], ["Mg", 0.8275, 0.7101, 0.7995], ["O", 0.5765, 0.3151, 0.7487], ["P", 0.0414, 0.2625, 0.8032], ["P", 0.7948, 0.3696, 0.674], ["Mg", 0.8431, 0.8388, 0.6136], ["O", 0.4853, 0.4855, 0.7522], ["O", 0.6849, 0.5292, 0.7816], ["Mg", 0.4744, 0.7482, 0.6193], ["O", 0.5877, 0.0978, 0.7367], ["O", 0.2017, 0.8666, 0.5941], ["O", 0.3437, 0.0593, 0.632], ["O", 0.9974, 0.5277, 0.9669], ["O", 0.2043, 0.3196, 0.722], ["O", 0.8862, 0.1519, 0.8057], ["O", 0.9533, 0.7666, 0.6385], ["Mg", 0.5, 0.523, 0.7952], ["P", 0.6659, 0.9982, 0.9536], ["O", 0.0884, 0.5913, 0.8526], ["P", 0.4986, 0.3291, 0.9538], ["P", 0.0183, 0.4248, 0.8488], ["O", 0.1748, 0.3949, 0.6752], ["O", 0.8704, 0.1707, 0.5921], ["O", 0.6658, 0.7036, 0.82], ["O", 0.9474, 0.6618, 0.8206]]}, "structure_after_r2scan": {"lattice_angstrom": [[9.228, 5.328, 0.0], [-9.228, 5.328, 0.0], [0.0, 0.0, 49.075]], "sites_fractional": [["Si", 0.0001, 0.5006, 0.5596], ["Si", 0.175, 0.8382, 0.5603], ["Si", 0.0001, 0.0014, 0.5574], ["Si", 0.1647, 0.332, 0.5575], ["Si", 0.3344, 0.6635, 0.56], ["Si", 0.3383, 0.1734, 0.5561], ["Si", 0.5008, 0.5014, 0.5561], ["Si", 0.6649, 0.8317, 0.5611], ["Si", 0.4968, 0.0004, 0.5596], ["Si", 0.6671, 0.3378, 0.5571], ["Si", 0.8327, 0.6665, 0.5588], ["Si", 0.8386, 0.168, 0.5583], ["C", 0.1686, 0.669, 0.5469], ["C", 0.3351, 0.0039, 0.5455], ["C", 0.1675, 0.1666, 0.5453], ["C", 0.3317, 0.4967, 0.5453], ["C", 0.5008, 0.8356, 0.5469], ["C", 0.5028, 0.3361, 0.5432], ["C", 0.6671, 0.6689, 0.5456], ["C", 0.8322, 0.9987, 0.5458], ["C", 0.6685, 0.1678, 0.5479], ["C", 0.8339, 0.5014, 0.5454], ["C", 0.004, 0.8354, 0.5473], ["C", 0.0009, 0.3347, 0.5452], ["Si", 0.1671, 0.6674, 0.5081], ["Si", 0.3333, 0.9998, 0.5071], ["Si", 0.1666, 0.1665, 0.5068], ["Si", 0.3324, 0.4992, 0.5071], ["Si", 0.5002, 0.8338, 0.5081], ["Si", 0.5008, 0.3341, 0.5059], ["Si", 0.6667, 0.6674, 0.5073], ["Si", 0.8323, 0.999, 0.5074], ["Si", 0.6671, 0.1664, 0.5078], ["Si", 0.8333, 0.5003, 0.5072], ["Si", 0.0011, 0.8335, 0.5078], ["Si", 0.0003, 0.3339, 0.5071], ["C", 0.1667, 0.5, 0.4944], ["C", 0.3333, 0.8333, 0.4944], ["C", 0.1667, 1.0, 0.4944], ["C", 0.3333, 0.3333, 0.4944], ["C", 0.5, 0.6667, 0.4944], ["C", 0.5, 0.1667, 0.4944], ["C", 0.6667, 0.5, 0.4944], ["C", 0.8333, 0.8333, 0.4944], ["C", 0.6667, 1.0, 0.4944], ["C", 0.8333, 0.3333, 0.4944], ["C", 0.0, 0.6667, 0.4944], ["C", 0.0, 0.1667, 0.4944], ["Si", 0.1667, 0.5, 0.4558], ["Si", 0.3333, 0.8333, 0.4558], ["Si", 0.1667, 1.0, 0.4558], ["Si", 0.3333, 0.3333, 0.4558], ["Si", 0.5, 0.6667, 0.4558], ["Si", 0.5, 0.1667, 0.4558], ["Si", 0.6667, 0.5, 0.4558], ["Si", 0.8333, 0.8333, 0.4558], ["Si", 0.6667, 1.0, 0.4558], ["Si", 0.8333, 0.3333, 0.4558], ["Si", 0.0, 0.6667, 0.4558], ["Si", 0.0, 0.1667, 0.4558], ["C", 0.1667, 0.6667, 0.443], ["C", 0.3333, 0.0, 0.443], ["C", 0.1667, 0.1667, 0.443], ["C", 0.3333, 0.5, 0.443], ["C", 0.5, 0.8333, 0.443], ["C", 0.5, 0.3333, 0.443], ["C", 0.6667, 0.6667, 0.443], ["C", 0.8333, 0.0, 0.443], ["C", 0.6667, 0.1667, 0.443], ["C", 0.8333, 0.5, 0.443], ["C", 0.0, 0.8333, 0.443], ["C", 0.0, 0.3333, 0.443], ["Si", 0.1667, 0.6667, 0.4045], ["Si", 0.3333, 0.0, 0.4045], ["Si", 0.1667, 0.1667, 0.4045], ["Si", 0.3333, 0.5, 0.4045], ["Si", 0.5, 0.8333, 0.4045], ["Si", 0.5, 0.3333, 0.4045], ["Si", 0.6667, 0.6667, 0.4045], ["Si", 0.8333, 0.0, 0.4045], ["Si", 0.6667, 0.1667, 0.4045], ["Si", 0.8333, 0.5, 0.4045], ["Si", 0.0, 0.8333, 0.4045], ["Si", 0.0, 0.3333, 0.4045], ["C", 1.0, 0.5, 0.3918], ["C", 0.1667, 0.8333, 0.3918], ["C", 0.0, 0.0, 0.3918], ["C", 0.1667, 0.3333, 0.3918], ["C", 0.3333, 0.6667, 0.3918], ["C", 0.3333, 0.1667, 0.3918], ["C", 0.5, 0.5, 0.3918], ["C", 0.6667, 0.8333, 0.3918], ["C", 0.5, 1.0, 0.3918], ["C", 0.6667, 0.3333, 0.3918], ["C", 0.8333, 0.6667, 0.3918], ["C", 0.8333, 0.1667, 0.3918], ["Si", 1.0, 0.5, 0.3532], ["Si", 0.1667, 0.8333, 0.3532], ["Si", 0.0, 0.0, 0.3532], ["Si", 0.1667, 0.3333, 0.3532], ["Si", 0.3333, 0.6667, 0.3532], ["Si", 0.3333, 0.1667, 0.3532], ["Si", 0.5, 0.5, 0.3532], ["Si", 0.6667, 0.8333, 0.3532], ["Si", 0.5, 1.0, 0.3532], ["Si", 0.6667, 0.3333, 0.3532], ["Si", 0.8333, 0.6667, 0.3532], ["Si", 0.8333, 0.1667, 0.3532], ["C", 0.1667, 0.6667, 0.3403], ["C", 0.3333, 0.0, 0.3403], ["C", 0.1667, 0.1667, 0.3403], ["C", 0.3333, 0.5, 0.3403], ["C", 0.5, 0.8333, 0.3403], ["C", 0.5, 0.3333, 0.3403], ["C", 0.6667, 0.6667, 0.3403], ["C", 0.8333, 0.0, 0.3403], ["C", 0.6667, 0.1667, 0.3403], ["C", 0.8333, 0.5, 0.3403], ["C", 0.0, 0.8333, 0.3403], ["C", 0.0, 0.3333, 0.3403], ["H", 0.1667, 0.6667, 0.3185], ["H", 0.3333, 0.0, 0.3185], ["H", 0.1667, 0.1667, 0.3185], ["H", 0.3333, 0.5, 0.3185], ["H", 0.5, 0.8333, 0.3185], ["H", 0.5, 0.3333, 0.3185], ["H", 0.6667, 0.6667, 0.3185], ["H", 0.8333, 0.0, 0.3185], ["H", 0.6667, 0.1667, 0.3185], ["H", 0.8333, 0.5, 0.3185], ["H", 0.0, 0.8333, 0.3185], ["H", 0.0, 0.3333, 0.3185], ["Si", 0.9993, 0.5023, 0.0002], ["Si", 0.1612, 0.8272, 0.0001], ["Si", 0.9989, 0.9979, 0.9993], ["Si", 0.1648, 0.3308, 0.999], ["Si", 0.332, 0.6617, 0.998], ["Si", 0.3342, 0.169, 0.9998], ["Si", 0.496, 0.4959, 0.0006], ["Si", 0.6655, 0.8364, 0.0006], ["Si", 0.501, 0.997, 0.0002], ["Si", 0.6627, 0.3344, 0.001], ["Si", 0.8368, 0.6674, 0.0001], ["Si", 0.8287, 0.162, 0.0013], ["C", 0.1674, 0.665, 0.0129], ["C", 0.332, 0.9981, 0.0103], ["C", 0.1672, 0.1658, 0.0123], ["C", 0.3316, 0.4968, 0.0126], ["C", 0.4969, 0.8303, 0.0129], ["C", 0.4983, 0.3326, 0.0141], ["C", 0.6662, 0.6665, 0.0105], ["C", 0.8324, 0.9989, 0.0138], ["C", 0.6643, 0.1673, 0.0127], ["C", 0.8309, 0.4984, 0.013], ["C", 0.9993, 0.8327, 0.0134], ["C", 0.9969, 0.3323, 0.0115], ["Si", 0.1671, 0.6663, 0.0511], ["Si", 0.3327, 0.9993, 0.0507], ["Si", 0.1672, 0.1667, 0.0509], ["Si", 0.3328, 0.4991, 0.051], ["Si", 0.4989, 0.8325, 0.0512], ["Si", 0.4991, 0.3332, 0.0519], ["Si", 0.6667, 0.6669, 0.0508], ["Si", 0.8333, 0.9997, 0.0516], ["Si", 0.6664, 0.1669, 0.0515], ["Si", 0.833, 0.4997, 0.0514], ["Si", 0.9998, 0.8332, 0.0514], ["Si", 0.9995, 0.3332, 0.0509], ["C", 0.1667, 0.5, 0.064], ["C", 0.3333, 0.8333, 0.064], ["C", 0.1667, 1.0, 0.064], ["C", 0.3333, 0.3333, 0.064], ["C", 0.5, 0.6667, 0.064], ["C", 0.5, 0.1667, 0.064], ["C", 0.6667, 0.5, 0.064], ["C", 0.8333, 0.8333, 0.064], ["C", 0.6667, 1.0, 0.064], ["C", 0.8333, 0.3333, 0.064], ["C", 0.0, 0.6667, 0.064], ["C", 0.0, 0.1667, 0.064], ["Si", 0.1667, 0.5, 0.1026], ["Si", 0.3333, 0.8333, 0.1026], ["Si", 0.1667, 1.0, 0.1026], ["Si", 0.3333, 0.3333, 0.1026], ["Si", 0.5, 0.6667, 0.1026], ["Si", 0.5, 0.1667, 0.1026], ["Si", 0.6667, 0.5, 0.1026], ["Si", 0.8333, 0.8333, 0.1026], ["Si", 0.6667, 1.0, 0.1026], ["Si", 0.8333, 0.3333, 0.1026], ["Si", 0.0, 0.6667, 0.1026], ["Si", 0.0, 0.1667, 0.1026], ["C", 0.1667, 0.6667, 0.1155], ["C", 0.3333, 0.0, 0.1155], ["C", 0.1667, 0.1667, 0.1155], ["C", 0.3333, 0.5, 0.1155], ["C", 0.5, 0.8333, 0.1155], ["C", 0.5, 0.3333, 0.1155], ["C", 0.6667, 0.6667, 0.1155], ["C", 0.8333, 0.0, 0.1155], ["C", 0.6667, 0.1667, 0.1155], ["C", 0.8333, 0.5, 0.1155], ["C", 0.0, 0.8333, 0.1155], ["C", 0.0, 0.3333, 0.1155], ["Si", 0.1667, 0.6667, 0.1539], ["Si", 0.3333, 0.0, 0.1539], ["Si", 0.1667, 0.1667, 0.1539], ["Si", 0.3333, 0.5, 0.1539], ["Si", 0.5, 0.8333, 0.1539], ["Si", 0.5, 0.3333, 0.1539], ["Si", 0.6667, 0.6667, 0.1539], ["Si", 0.8333, 0.0, 0.1539], ["Si", 0.6667, 0.1667, 0.1539], ["Si", 0.8333, 0.5, 0.1539], ["Si", 0.0, 0.8333, 0.1539], ["Si", 0.0, 0.3333, 0.1539], ["C", 1.0, 0.5, 0.1666], ["C", 0.1667, 0.8333, 0.1666], ["C", 0.0, 0.0, 0.1666], ["C", 0.1667, 0.3333, 0.1666], ["C", 0.3333, 0.6667, 0.1666], ["C", 0.3333, 0.1667, 0.1666], ["C", 0.5, 0.5, 0.1666], ["C", 0.6667, 0.8333, 0.1666], ["C", 0.5, 1.0, 0.1666], ["C", 0.6667, 0.3333, 0.1666], ["C", 0.8333, 0.6667, 0.1666], ["C", 0.8333, 0.1667, 0.1666], ["Si", 1.0, 0.5, 0.2052], ["Si", 0.1667, 0.8333, 0.2052], ["Si", 0.0, 0.0, 0.2052], ["Si", 0.1667, 0.3333, 0.2052], ["Si", 0.3333, 0.6667, 0.2052], ["Si", 0.3333, 0.1667, 0.2052], ["Si", 0.5, 0.5, 0.2052], ["Si", 0.6667, 0.8333, 0.2052], ["Si", 0.5, 1.0, 0.2052], ["Si", 0.6667, 0.3333, 0.2052], ["Si", 0.8333, 0.6667, 0.2052], ["Si", 0.8333, 0.1667, 0.2052], ["C", 0.1667, 0.6667, 0.2181], ["C", 0.3333, 0.0, 0.2181], ["C", 0.1667, 0.1667, 0.2181], ["C", 0.3333, 0.5, 0.2181], ["C", 0.5, 0.8333, 0.2181], ["C", 0.5, 0.3333, 0.2181], ["C", 0.6667, 0.6667, 0.2181], ["C", 0.8333, 0.0, 0.2181], ["C", 0.6667, 0.1667, 0.2181], ["C", 0.8333, 0.5, 0.2181], ["C", 0.0, 0.8333, 0.2181], ["C", 0.0, 0.3333, 0.2181], ["H", 0.1667, 0.6667, 0.2399], ["H", 0.3333, 0.0, 0.2399], ["H", 0.1667, 0.1667, 0.2399], ["H", 0.3333, 0.5, 0.2399], ["H", 0.5, 0.8333, 0.2399], ["H", 0.5, 0.3333, 0.2399], ["H", 0.6667, 0.6667, 0.2399], ["H", 0.8333, 0.0, 0.2399], ["H", 0.6667, 0.1667, 0.2399], ["H", 0.8333, 0.5, 0.2399], ["H", 0.0, 0.8333, 0.2399], ["H", 0.0, 0.3333, 0.2399], ["O", 0.3562, 0.2357, 0.8013], ["O", 0.8464, 0.0415, 0.7031], ["O", 0.6795, 0.7747, 0.6985], ["P", 0.9939, 0.8473, 0.7567], ["Mg", 0.4524, 0.4175, 0.8833], ["P", 0.1364, 0.2545, 0.8947], ["O", 0.1455, 0.5821, 0.7226], ["O", 0.8169, 0.4682, 0.6536], ["P", 0.2514, 0.3369, 0.7018], ["O", 0.8338, 0.6681, 0.5915], ["O", 0.2799, 0.0479, 0.8397], ["O", 0.2774, 0.552, 0.7632], ["Mg", 0.2538, 0.2051, 0.7617], ["Mg", 0.3317, 0.6505, 0.7982], ["O", 0.1526, 0.1241, 0.8885], ["O", 0.3338, 0.6466, 0.9658], ["O", 0.3618, 0.8294, 0.6305], ["P", 0.5603, 0.6582, 0.8387], ["O", 0.0546, 0.3444, 0.822], ["O", 0.3678, 0.1977, 0.9657], ["O", 0.8572, 0.2557, 0.8595], ["O", 0.1315, 0.1582, 0.8294], ["O", 0.5016, 0.4806, 0.5899], ["O", 0.6738, 0.0005, 0.9238], ["P", 0.4997, 0.3451, 0.6025], ["O", 0.906, 0.87, 0.7285], ["O", 0.7202, 0.4815, 0.7343], ["Mg", 0.9926, 0.1508, 0.9478], ["Mg", 0.8893, 0.5499, 0.6149], ["Mg", 0.4235, 0.2181, 0.6625], ["O", 0.6406, 0.3463, 0.5912], ["O", 0.9959, 0.0208, 0.5922], ["O", 0.7906, 0.8663, 0.6517], ["P", 0.2977, 0.1891, 0.8299], ["O", 0.1552, 0.3258, 0.9661], ["O", 0.8071, 0.135, 0.9669], ["P", 0.6709, 0.741, 0.667], ["P", 0.3442, 0.939, 0.6149], ["Mg", 0.1495, 0.9572, 0.8686], ["O", 0.8859, 0.812, 0.7796], ["O", 0.6385, 0.3415, 0.9669], ["O", 0.9944, 0.9992, 0.9673], ["P", 0.2749, 0.5831, 0.7336], ["O", 0.8044, 0.226, 0.6558], ["Mg", 0.935, 0.5459, 0.724], ["O", 0.425, 0.5664, 0.8195], ["O", 0.1133, 0.7676, 0.8629], ["O", 0.1308, 0.9895, 0.7592], ["O", 0.8615, 0.664, 0.9667], ["O", 0.8065, 0.2448, 0.7537], ["O", 0.2799, 0.3795, 0.9079], ["O", 0.514, 0.8183, 0.7797], ["O", 0.9377, 0.6657, 0.6912], ["P", 0.0028, 0.1665, 0.6048], ["O", 0.0061, 0.1567, 0.6344], ["O", 0.3638, 0.3264, 0.6847], ["O", 0.6087, 0.8175, 0.8359], ["P", 0.0978, 0.6653, 0.8399], ["O", 0.9991, 0.6661, 0.9235], ["O", 0.5014, 0.3545, 0.6321], ["O", 0.0109, 0.2226, 0.913], ["O", 0.4772, 0.0083, 0.593], ["O", 0.2327, 0.7071, 0.8237], ["P", 0.6172, 0.4068, 0.7569], ["O", 0.3446, 0.6454, 0.5913], ["Mg", 0.6783, 0.9753, 0.8108], ["P", 0.7931, 0.9033, 0.7177], ["P", 0.6581, 0.1631, 0.764], ["Mg", 0.9435, 0.1848, 0.6733], ["O", 0.6289, 0.1066, 0.7927], ["O", 0.0082, 0.7198, 0.7485], ["O", 0.6887, 0.8767, 0.7427], ["O", 0.8558, 0.373, 0.6985], ["O", 0.5093, 0.3483, 0.9232], ["P", 0.8598, 0.6251, 0.6653], ["P", 0.9981, 0.6653, 0.9529], ["O", 0.9847, 0.4877, 0.5916], ["O", 0.6022, 0.2495, 0.6771], ["O", 0.3651, 0.2103, 0.5895], ["O", 0.124, 0.3298, 0.8684], ["Mg", 0.2847, 0.4853, 0.9418], ["O", 0.5324, 0.0032, 0.9666], ["O", 0.1146, 0.2427, 0.782], ["O", 0.5239, 0.6883, 0.6555], ["O", 0.1343, 0.8, 0.9668], ["O", 0.528, 0.6068, 0.8683], ["O", 0.7023, 0.6098, 0.6671], ["O", 0.6643, 0.8625, 0.9671], ["O", 0.3892, 0.313, 0.8494], ["P", 0.5366, 0.8615, 0.7502], ["O", 0.3338, 0.5056, 0.7146], ["O", 0.4883, 0.4674, 0.9661], ["O", 0.4194, 0.7554, 0.7304], ["O", 0.6701, 0.8254, 0.5942], ["O", 0.1386, 0.2964, 0.5914], ["Mg", 0.8283, 0.643, 0.8024], ["O", 0.5619, 0.2338, 0.7568], ["P", 0.0399, 0.1974, 0.8083], ["P", 0.762, 0.3123, 0.6741], ["Mg", 0.8425, 0.8229, 0.6157], ["O", 0.4727, 0.4045, 0.7588], ["O", 0.6858, 0.4595, 0.7855], ["Mg", 0.477, 0.7412, 0.6201], ["O", 0.5566, 0.0126, 0.7447], ["O", 0.205, 0.8651, 0.5941], ["O", 0.3388, 0.0514, 0.6322], ["O", 0.9962, 0.5271, 0.9666], ["O", 0.2034, 0.2384, 0.726], ["O", 0.8873, 0.0793, 0.8109], ["O", 0.9321, 0.7174, 0.6401], ["Mg", 0.5042, 0.4473, 0.8021], ["P", 0.6627, 0.9952, 0.9531], ["O", 0.0683, 0.5191, 0.8573], ["P", 0.5024, 0.3364, 0.953], ["P", 0.0068, 0.3554, 0.8521], ["O", 0.1292, 0.327, 0.6848], ["O", 0.8671, 0.1651, 0.5921], ["O", 0.6683, 0.6163, 0.8263], ["O", 0.9648, 0.6187, 0.823]]}, "definitions": "The barrier for holes is the channel's valence edge less the insulator's, and that for electrons is the insulator's conduction edge less the channel's. By our own rule, the glass's valence edge passes over one filled level for every 20 anions, which in oxides usually puts it 0.2 to 0.7 eV under the highest, and with nitrogen can put it further. Its conduction edge passes over up to as many empty levels that are spread over fewer than ten atoms.", "run_times": ["r²SCAN and HSE06 on the channel's crystal (8 atoms): 8 s on 16 vCPUs (Intel Xeon).", "melt, quench and vibrations of the glass with PET-MAD, 6 runs (116 atoms): 1,755 to 2,218 s each on 4 vCPUs (AMD EPYC).", "r²SCAN relaxation of the glass in the DFT code, 6 runs (116 atoms): 198 to 965 s each on 16 vCPUs (AMD EPYC, Intel Xeon).", "levels of the glass in the DFT code, once with HSE06 and twice with dielectric-dependent PBE0, 6 runs (116 atoms): 274 to 875 s each on 16 vCPUs (AMD EPYC, Intel Xeon).", "melt and quench of the insulator on the channel with PET-MAD, 10 runs (287 atoms): 833 to 3,033 s each on 16 vCPUs (AMD EPYC, Intel Xeon).", "r²SCAN relaxation of the stack in the DFT code, 10 runs (383 atoms): 229 to 535 s each on 16 vCPUs (AMD EPYC, Intel Xeon)."]}